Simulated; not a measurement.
{"material": "amorphous Zr₉₅Sr₅ oxide", "nominal_atomic_percent": {"O": 66.1, "Sr": 1.69, "Zr": 32.2}, "how_its_cells_were_made": "The learned potential PET-MAD-S 1.6 cooled 6 melts of about 100 atoms (starting temperature 3700 to 4000 K) at 81 to 260 K/ps, with its pressure corrected to DFT's, to 45% of their starting temperature, and then to 300 K in a few ps. VASP, in r²SCAN+rVV10 without spin, then relaxed each glass's atoms and volume at 0 K. Springs kept the hot anions from pairing. So fast a quench leaves more disorder than a real glass has, and the composition may really crystallise or unmix.", "cell": "Number 3 of 6. One cell's values scatter about the glass's.", "atoms_in_the_cell": {"O": 66, "Sr": 2, "Zr": 32}, "structure": {"method": "A learned potential's quench, last relaxed in r²SCAN+rVV10 by our DFT code.", "cubic_cell_side_angstrom": 10.936, "positions_angstrom": {"O": [[10.46, 9.96, 6.51], [2.6, 9.43, 4.27], [1.35, 4.52, 3.71], [3.2, 4.76, 5.65], [1.77, 0.46, 7.47], [7.69, 0.59, 2.88], [9.63, 5.07, 5.56], [5.13, 8.14, 3.58], [9.91, 2.58, 3.81], [7.04, 6.01, 0.75], [0.1, 8.27, 9.34], [0.85, 3.01, 6.42], [8.27, 7.75, 6.17], [10.36, 0.05, 8.73], [4.05, 5.24, 7.88], [10.69, 1.77, 0.29], [6.36, 6.0, 6.68], [6.81, 1.34, 9.2], [5.34, 4.77, 4.31], [9.46, 2.66, 7.71], [3.1, 3.33, 9.64], [8.24, 9.37, 8.02], [4.0, 7.37, 6.17], [0.4, 7.24, 4.4], [1.54, 8.49, 6.45], [3.45, 6.32, 10.02], [5.94, 8.46, 7.42], [4.37, 1.15, 0.28], [0.35, 9.91, 2.72], [6.2, 6.5, 9.3], [7.68, 8.73, 1.87], [0.63, 4.14, 9.0], [4.07, 2.65, 7.27], [4.66, 5.52, 1.9], [7.27, 6.55, 4.06], [6.8, 2.88, 5.64], [2.8, 10.54, 1.68], [9.83, 10.16, 0.66], [6.76, 9.47, 4.88], [2.89, 8.27, 0.72], [4.42, 0.17, 8.84], [1.61, 5.4, 0.57], [8.37, 7.69, 9.99], [7.32, 3.48, 2.64], [1.43, 1.62, 2.35], [8.72, 5.45, 8.37], [8.88, 1.03, 5.82], [1.72, 10.44, 10.28], [6.72, 0.22, 6.87], [10.42, 4.41, 1.68], [2.71, 6.65, 3.39], [7.4, 10.03, 10.41], [9.5, 6.67, 2.68], [8.72, 3.64, 10.5], [9.43, 9.04, 4.25], [3.33, 3.4, 1.75], [0.83, 0.69, 5.03], [6.39, 3.62, 8.19], [5.16, 9.34, 1.35], [2.79, 8.46, 8.89], [5.19, 8.77, 9.83], [1.16, 5.67, 7.04], [3.16, 2.46, 4.13], [0.32, 7.64, 1.15], [4.87, 0.37, 3.42], [5.55, 3.72, 10.67]], "Sr": [[8.11, 1.37, 0.5], [3.68, 0.61, 5.79]], "Zr": [[3.4, 8.57, 2.69], [5.26, 4.33, 6.37], [3.55, 1.43, 2.27], [9.24, 6.78, 4.69], [6.58, 5.31, 2.63], [0.52, 5.91, 2.38], [6.29, 10.24, 8.68], [3.47, 4.57, 3.51], [1.66, 7.31, 10.5], [10.72, 3.67, 10.86], [0.78, 0.15, 1.06], [4.4, 7.22, 8.33], [0.62, 9.55, 4.77], [8.04, 2.21, 4.03], [6.67, 8.06, 0.2], [3.71, 10.1, 10.7], [2.41, 4.0, 7.69], [6.32, 9.97, 2.97], [7.16, 4.73, 9.95], [3.7, 4.68, 0.21], [10.84, 1.15, 6.94], [7.54, 2.06, 7.35], [7.71, 7.19, 8.05], [0.93, 2.55, 4.11], [9.73, 8.69, 2.17], [10.29, 4.53, 7.35], [2.12, 6.71, 5.55], [4.79, 2.2, 9.3], [1.23, 9.61, 8.15], [9.43, 9.5, 9.72], [8.39, 9.94, 6.03], [5.94, 7.61, 5.38]]}}, "density": {"method": "The volume that VASP's r²SCAN+rVV10 gave after the learned potential's quench.", "known_error": "It was 4% from the measured density (root mean square) in 45 oxide glasses and dense films.", "g_per_cm3": 5.27}, "thermal_conductivity": {"method": "Calculated by the harmonic theory of Allen and Feldman, in r²SCAN+rVV10 without spin, by our plane-wave PAW DFT code. That relaxed the cell's atoms again at its volume, to 0.003 eV/Å, and found its force constants by perturbation theory, at 500 eV and Γ. They were interpolated to 4×4×4 wavevectors, with the long-ranged forces of the Born charges. A mode's diffusivity sums its couplings to the others by the heat flux, and we gave that sum's delta function a Gaussian's standard deviation of 1.1 meV, which is four spacings of the lower half of the modes. The modes have Bose–Einstein statistics, and the structure is frozen at every temperature. Anharmonicity, the long free paths of sound waves, any electrons' heat and a film's interfaces are left out.", "known_error": "It usually reads low, and it failed its check on films. For about 55 bulk oxide glasses at room temperature, it gave a median 0.8 of the measured value, and 0.65 to 1.1 for eight in ten. About a quarter of those were measured as diffusivities, which we multiplied by our own heat capacities. For 19 oxide and nitride films the median was 0.8 too, but that range was 0.5 to 1.6, and it predicted the changes between one laboratory's films no better than assuming none. In–Zn and In–Ga–Zn oxides read 0.45 to 0.75, and no oxide of Hf or Zr could be checked. Other temperatures are nearly unchecked, and the cold values can be much lower still, as Si₃N₄'s was at 100 K.", "at_300_k_w_per_m_k": 0.965, "along_x_y_and_z_at_300_k_w_per_m_k": [0.95, 0.946, 0.999], "by_temperature_w_per_m_k": {"100 K": 0.47, "150 K": 0.666, "200 K": 0.804, "250 K": 0.899, "300 K": 0.965, "400 K": 1.05, "500 K": 1.09, "600 K": 1.12}}, "dielectric_response": {"method": "Perturbation theory in r²SCAN+rVV10 by our DFT code, on a shifted 2×2×2 mesh, with the ions' part from the harmonic modes at Γ. One soft mode can dominate that part in a cell.", "known_error": "These weren't themselves checked against measurements. In 356 oxide cells both constants were a median 2% above those of a method in VASP, whose static constant erred by about 25% against measured oxides. That one was 1.6 to 1.8 times too high for five of nine films with much La or Zr, and only 0.4 to 0.6 of the four highest measured constants, those of Nb₂O₅, SrTa₂O₆, LaLuO₃ and a bismuth borate.", "electronic_dielectric_constant": 4.48, "static_dielectric_constant": 19.8, "mean_born_charges_e": {"O": -2.54, "Sr": 2.68, "Zr": 5.08}}, "notes_on_the_results": {"remarks": ["2 of the 6 melts showed Bragg peaks at first, and ended amorphous only when cooled again, faster."]}, "run_times": ["r²SCAN+rVV10 relaxation, perturbation theory with a field and Allen–Feldman sums in our DFT code (100 atoms): 633 s on 16 vCPUs (AMD EPYC)."]}